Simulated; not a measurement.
{"material": "amorphous Ge₄₄Sb₁₇Se₃₉", "nominal_atomic_percent": {"Ge": 44.0, "Sb": 17.0, "Se": 39.0}, "how_its_cells_were_made": "A learned potential (a NEP) cooled 6 melts of about 100 atoms (starting temperature 1200 K) at 0.7 K/ps, under 0.3 GPa, and another, PET-MAD, annealed them. VASP, in r²SCAN+rVV10 without spin, then relaxed each glass's atoms and volume at 0 K. The melts were cooled under a load, which was chosen to bring six trial glasses near their measured densities. So fast a quench leaves more disorder than a real glass has, and the composition may really crystallise or unmix.", "cell": "Number 4 of 6. One cell's values scatter about the glass's.", "atoms_in_the_cell": {"Ge": 45, "Sb": 18, "Se": 40}, "structure": {"method": "A learned potential's quench, last relaxed in r²SCAN+rVV10 by our DFT code.", "cubic_cell_side_angstrom": 14.186, "positions_angstrom": {"Ge": [[9.94, 9.84, 10.07], [12.28, 7.82, 7.71], [4.46, 9.49, 3.75], [2.01, 11.56, 12.92], [5.76, 10.96, 2.28], [12.52, 1.6, 9.67], [10.46, 5.15, 11.49], [6.46, 11.99, 12.79], [12.83, 11.05, 10.76], [12.05, 10.11, 6.81], [5.15, 13.35, 1.88], [12.81, 2.75, 13.42], [10.2, 6.6, 0.52], [9.34, 3.52, 4.25], [12.18, 12.48, 13.98], [9.74, 4.83, 9.16], [7.33, 4.3, 9.13], [3.84, 5.19, 0.93], [5.42, 10.82, 5.75], [1.5, 7.77, 0.16], [5.53, 9.18, 9.43], [1.97, 2.31, 4.31], [11.77, 9.82, 4.28], [0.29, 0.42, 3.86], [1.87, 4.38, 5.89], [10.91, 5.17, 5.35], [10.23, 6.49, 7.33], [3.82, 6.12, 8.79], [6.88, 14.09, 3.52], [7.7, 2.87, 5.96], [12.08, 3.36, 6.5], [2.33, 10.35, 2.54], [3.11, 5.57, 3.42], [0.54, 2.03, 0.66], [13.57, 11.42, 8.35], [2.78, 1.36, 14.08], [14.15, 4.2, 7.49], [12.41, 1.39, 5.06], [1.86, 12.59, 6.29], [13.37, 13.93, 8.15], [9.73, 4.18, 0.54], [4.34, 11.29, 11.47], [13.01, 7.9, 3.06], [6.94, 6.41, 2.19], [10.71, 2.67, 8.38]], "Sb": [[8.7, 0.3, 1.43], [13.47, 8.65, 13.12], [3.18, 2.15, 9.8], [8.28, 8.32, 6.97], [7.18, 1.7, 9.86], [0.18, 3.48, 10.03], [9.61, 10.84, 7.45], [8.81, 1.04, 7.58], [5.65, 5.68, 10.68], [1.5, 7.78, 2.83], [11.6, 0.74, 12.01], [9.35, 11.57, 1.62], [10.21, 10.77, 13.0], [5.34, 6.94, 4.24], [13.06, 5.06, 12.1], [8.8, 8.39, 1.9], [0.55, 6.85, 7.26], [5.64, 1.21, 5.56]], "Se": [[5.32, 11.5, 9.2], [4.68, 8.86, 11.58], [4.33, 2.32, 3.62], [4.58, 3.5, 11.5], [0.91, 3.56, 2.45], [1.3, 0.55, 7.28], [3.93, 12.76, 5.17], [3.04, 0.4, 11.95], [9.8, 8.35, 4.29], [10.23, 1.3, 3.9], [3.73, 4.08, 7.49], [1.68, 10.88, 7.89], [2.87, 13.57, 1.34], [7.05, 4.98, 6.85], [11.33, 11.96, 3.29], [13.03, 6.01, 4.58], [13.49, 10.56, 0.71], [11.53, 2.9, 1.28], [1.69, 6.67, 9.68], [5.93, 6.17, 0.08], [6.75, 10.21, 0.21], [9.64, 7.19, 12.5], [11.82, 8.17, 10.01], [4.53, 2.89, 0.47], [8.61, 12.47, 11.78], [7.94, 3.91, 2.22], [0.27, 12.28, 4.56], [6.39, 14.09, 14.1], [11.7, 13.79, 6.46], [5.09, 0.65, 8.77], [3.07, 9.65, 0.12], [13.63, 13.24, 11.98], [13.71, 0.07, 1.62], [2.33, 5.81, 13.32], [12.55, 6.65, 0.96], [4.51, 8.09, 7.55], [7.31, 11.73, 4.15], [9.11, 3.4, 12.56], [0.86, 9.94, 11.29], [7.77, 8.21, 9.62]]}}, "density": {"method": "The volume that VASP's r²SCAN+rVV10 gave after the learned potential's quench.", "known_error": "It was about 4% under the measured density in 32 chalcogenide glasses and films.", "g_per_cm3": 5.01}, "thermal_conductivity": {"method": "Calculated by the harmonic theory of Allen and Feldman, in r²SCAN+rVV10 without spin, by our plane-wave PAW DFT code. That relaxed the cell's atoms again at its volume, to 0.003 eV/Å, and found its force constants by perturbation theory, at 300 eV and Γ. They were interpolated to 4×4×4 wavevectors. The long-ranged forces of the Born charges are left out in this cell, where the filled and empty levels at that k-point, which may be a defect's, lie within 0.5 eV, and the levels there are smeared by 0.05 eV. A mode's diffusivity sums its couplings to the others by the heat flux, and we gave that sum's delta function a Gaussian's standard deviation of 0.4 meV, which is four spacings of the lower half of the modes. The modes have Bose–Einstein statistics, and the structure is frozen at every temperature. Anharmonicity, the long free paths of sound waves, any electrons' heat and a film's interfaces are left out.", "known_error": "It usually reads low, and it failed its check on changes. For about 35 chalcogenide glasses and films at room temperature, it gave a median of about 0.75 of the measured value, and 0.6 to 1.15 for eight in ten. Most bulk selenides read about 0.7, as did Ge₂Sb₂Te₅, the best-measured film, while one laboratory's films and two Te-rich glasses mostly read high. It followed the changes among bulk Ge–Ga–Se glasses, but among like tellurides it did worse than assuming none. Other temperatures are unchecked, and many such glasses soften or crystallise below 600 K.", "at_300_k_w_per_m_k": 0.18, "along_x_y_and_z_at_300_k_w_per_m_k": [0.191, 0.168, 0.18], "by_temperature_w_per_m_k": {"100 K": 0.162, "150 K": 0.172, "200 K": 0.176, "250 K": 0.179, "300 K": 0.18, "400 K": 0.181, "500 K": 0.182, "600 K": 0.182}}, "run_times": ["r²SCAN+rVV10 relaxation, perturbation theory and Allen–Feldman sums in our DFT code (103 atoms): 1,013 s on 16 vCPUs (AMD EPYC)."]}